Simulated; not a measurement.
{"formula": "PbCl2", "space_group": "Pnma", "property": "an error bar on a formation energy", "method": {"name": "BEEF-vdW's ensemble, starting from the crystal as relaxed in r²SCAN+rVV10", "program": "VASP 6.6.1", "settings": {"compare": "elements"}, "run_in": "BEEF-vdW", "as_run": ["Energies in BEEF-vdW, by VASP. Each spread is one standard deviation over its ensemble of functionals, with the structures and densities held.", "The crystal was relaxed again in BEEF-vdW, and its volume grew by 13.0%."], "by_quantity": ["formation energy: BEEF-vdW, with its ensemble's spread"], "in_general": "The crystal, its elements and competing phases are relaxed in BEEF-vdW, a trained functional with an ensemble of variants (Wellendorff et al., 2012). Of our 124 nonmagnetic compounds, 65% had a measured enthalpy within one spread. BEEF-vdW's formation enthalpies were 0.18 eV per atom too shallow for insulators, 0.12 for carbides, nitrides and borides, and about right for intermetallics. The spread misses errors that all variants share, as in NiO. VASP gives the energies, their parts, forces and stresses, and ASE makes the ensemble's members from the parts. Our own scripts step the structures to their minima, take differences between phases, and work out the members' spread and shares."}, "notes": ["Energies in BEEF-vdW, by VASP. Each spread is one standard deviation over its ensemble of functionals, with the structures and densities held.", "It wasn't set against any competing phase."], "caution": "Some of these results are doubtful; see the notes after them.", "structure": {"cell": {"a": 7.565, "b": 4.52, "c": 9.05}, "sites": [["Pb", "4c", 0.2382, 0.25, 0.0966], ["Cl", "4c", 0.0208, 0.25, 0.8382], ["Cl", "4c", 0.1422, 0.25, 0.4247]], "relaxed_in": "r²SCAN+rVV10", "starting_structure": "a measured one from the Crystallography Open Database"}, "values": {"formation_energy_in_BEEF-vdW_in_eV_per_atom": "-1.332 (relaxed again to a volume 13% larger than its ground state's)", "spread_of_the_formation_energy_over_BEEF-vdW's_ensemble_in_eV_per_atom": "0.183 (relaxed again to a volume 13% larger than its ground state's)"}, "notes_on_the_results": {"notes": ["The crystal was relaxed again in BEEF-vdW, and its volume grew by 13.0%.", "Formation energy: −1.332 eV per atom, with a spread of 0.183, from fcc Pb (space group Fm-3m) and Cl₂ molecules.", "In BEEF-vdW the crystal relaxed again to a volume 13% larger than its ground state's. So a difference from a value for the ground state's structure may be partly the structure's."], "on_the_method": {"uncertainty_of_the_calculation": {"formation energy": "0.18 eV per atom"}}}, "run_times": {"this_calculation": ["VASP, BEEF-vdW single point (12 atoms, 16 k-points, light settings): 22 s on 16 vCPUs (Intel Xeon).", "The learned potential PET-OMat, finite-difference Hessian to precondition DFT's relaxation, 2 runs (12 atoms): 10 to 11 s each on 4 vCPUs (AMD EPYC).", "VASP, BEEF-vdW relaxation, 2 runs (12 atoms): 4.2 min (16 k-points, 7 steps) and 6.9 min (60 k-points, 3 steps) on 16 vCPUs.", "VASP, BEEF-vdW single point with its error ensemble, 3 runs: from 15 s (1 atom, 15×15×15 k-mesh) to 2.6 min (2 atoms, 1 k-point) on 16 vCPUs, summing to 5.3 min.", "Together these used 4.5 vCPU-hours."]}}